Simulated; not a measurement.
{"property": "adsorption energy", "adsorbate": "N2H4", "adsorbate_name": "hydrazine", "adsorbate_formula": "H4N2", "surface": "bare W(110)", "series": ["Adsorption of N2H4 on the close-packed faces of bare metals, changing the metal", "Adsorption of N2H4 on the metals, nitrides and oxides that meet in selective deposition, changing the surface"], "definition": "The energy of the slab with one adsorbate, less those of the relaxed clean slab and the free adsorbate, so that a negative one means binding. It has no zero-point, thermal or spin–orbit term.", "method": "Plane-wave PAW DFT, with a dipole correction and Gaussian smearing of 0.2 eV, extrapolated to none. r²SCAN+rVV10 relaxed the slabs at a cutoff of 570 eV with a Γ-centred 3×3 mesh. rev-vdW-DF2, vdW-DF2 and RPBE each relaxed the lowest structure and its references again, with no search of its own (so a looser form may be lower in it) and with the slab scaled to its own lattice, at 510 eV (570 for vdW-DF2). The free adsorbate is in a box, at Γ with 0.01 eV of smearing. The DFT code's cutoffs are the middle of a smooth edge, and its single points have its search for lower electronic states. The slab's runs have no spin.", "slab": "The slab was cut from the bulk crystal, with 4 atomic layers. The lowest 2 are held at the bulk's places. Its cell has 64 W, and one adsorbate on one side, which is 0.88 per nm².", "search": "The learned potential PET-MAD with D3 and another learned potential proposed poses from 208 starts and 48 further moves. DFT took a few steps in 9 trials, and went on to relax 4. The search was for the whole molecule, and didn't look for its reactions, whose products may lie much lower. Starts were put in contact, so a barrier may lie between the gas and a structure here.", "known_errors": "Against 16 measured energies of NH₃ and small organic molecules on Cu, Ag, Au and Pt, r²SCAN+rVV10 failed our check. It missed them by 0.22 eV on average (31% of their mean), always binding too strongly, and changes between like cases by 0.22 eV (42%). The other methods' errors in the energies were 11% in rev-vdW-DF2, 34% in vdW-DF2 and 55% in RPBE (4 cases). Against the RPA on its own structures, on Cu, Ru, Mo and TiN, r²SCAN+rVV10 bound molecules more strongly by 0.42 eV on average (44%, in 38 cases), and atoms and radicals by 0.45 eV (12%, in 17). rev-vdW-DF2 did so by 21% and 13%. In 70 random cases, two searches that were at least as thorough as this one differed by over 0.05 eV in five (by up to 1.2 eV, or about 50%), and in a sixth only one of them found a minimum with the molecule whole. So a lower structure is missed in a few per cent or more. In 25 cases, 1.3 to 2 times the area moved the energy by 0.02 eV on average (1%), and 0.19 at most. On ten metallic faces two more held layers moved CO's and O's energies by 0.06 eV on average (2%), and by 0.13 at most.", "adsorption_energy_eV": {"r²SCAN+rVV10": -2.04, "rev-vdW-DF2": -1.85, "vdW-DF2": -1.29, "RPBE": -1.06}, "agreement": "The 4 functionals agree on the sign. They span 0.98 eV, or 48% of r²SCAN+rVV10's value.", "log10_of_the_desorption_rate_per_s": {"about": "Only an estimate, which takes the binding energy for the barrier. Its prefactor of 1e15 per second is assumed, and could be off by two or three powers of ten. Each 0.1 eV of error in the energy is about another, and r²SCAN+rVV10 mostly binds too strongly, so the true rate is probably higher, and may lie outside the range. A reaction may come first.", "150 °C": {"r²SCAN+rVV10": -9, "range_over_the_functionals": [-9, 2]}, "300 °C": {"r²SCAN+rVV10": -3, "range_over_the_functionals": [-3, 6]}}, "in_r²SCAN+rVV10": {"geometry": {"about": "A bond here is a distance within 0.4 Å of the sum of two covalent radii, or 0.3 Å with H.", "binding": "2 of its N are each bonded to 1 W of the surface.", "bonds_to_the_surface": {"adsorbate N (which had bonds to 2 H and 1 N) to surface W": {"ang": [2.28, 2.28], "bond_index_ICOBI": [0.35, 0.35]}}, "height_of_its_lowest_N_over_the_outermost_W_ang": 2.24, "its_most_changed_bonds_free_and_adsorbed_ang": {"N–N": [[1.434, 1.464]], "N–H": [[1.011, 1.02], [1.011, 1.02], [1.015, 1.02], [1.015, 1.019]]}, "largest_move_in_the_slab_but_for_H_ang": {"W": 0.09}, "shortest_distance_to_its_periodic_images_ang": 8.58}, "parts_of_the_energy_eV": {"straining_the_slab": 0.15, "straining_the_adsorbate": 0.32, "joining_the_two_in_those_shapes": -2.51}, "rVV10's_term_within_the_whole_eV": -0.32, "bader_charges_e": {"net_on_the_adsorbate's_atoms": 0.07, "at_its_closest_bonds_before_and_after": {"adsorbate N (which had bonds to 2 H and 1 N)": [-0.69, -0.79], "surface W": [-0.06, 0.17]}}, "dipole_of_the_free_adsorbate_debye": 1.91, "work_function_clean_and_covered_eV": [4.99, 3.74], "d_band_centre_of_the_clean_site_from_the_fermi_level_eV": {"W": 0.0}, "vibrations": {"about": "Harmonic and unscaled. The slab is fixed. Modes against the surface are rough, and those under 100 cm⁻¹ aren't listed.", "free_per_cm": [3555, 3549, 3451, 3439, 1686, 1671, 1332, 1302, 1119, 990, 799, 427], "adsorbed_per_cm": [3468, 3463, 3376, 3367, 1589, 1578, 1368, 1175, 1114, 1087, 916, 508, 503, 408, 326, 179, 131, 127], "change_of_zero_point_energy_on_adsorption_eV": 0.08}, "other_relaxed_structures": [{"binding": "1 of its N is bonded to 1 W of the surface.", "closest_bonds": ["adsorbate N (which had bonds to 2 H and 1 N) to surface W, 2.25 Å"], "energy_from_the_same_zero_eV": -1.58}], "structure": {"about": "In Å, from the slab's nearest atom, with z along the outward normal.", "cell_ang": [[10.951, 0.0, 0.0], [-3.65, 10.325, 0.0], [0.0, 0.0, 24.0]], "adsorbate": ["N 0.68 -0.17 2.17", "N 2.11 0.14 2.17", "H 0.18 0.43 2.83", "H 0.57 -1.14 2.46", "H 2.61 -0.46 2.83", "H 2.22 1.11 2.46"], "nearest_atoms_of_the_slab": ["W 0.00 0.00 0.00", "W 2.79 -0.03 0.00", "W 0.93 -2.65 -0.12", "W 1.86 2.61 -0.12", "W -0.87 2.58 -0.08", "W 3.66 -2.61 -0.08", "W -1.80 -2.61 -0.08", "W 4.60 2.58 -0.08", "W -2.71 -0.02 -0.08", "W 5.50 -0.01 -0.08"]}}, "as_the_other_functionals_relaxed_it": {"rev-vdW-DF2": {"lattice_longer_by_percent": 0.3, "bond_from_its_N_to_W_ang": 2.28}, "vdW-DF2": {"lattice_longer_by_percent": 2.7, "bond_from_its_N_to_W_ang": 2.37}, "RPBE": {"lattice_longer_by_percent": 1.1, "bond_from_its_N_to_W_ang": 2.33}}, "orbital_levels_from_the_vacuum_eV": {"about": "An empty level within 1.2 eV of the vacuum is left out.", "r²SCAN+rVV10": {"free_adsorbate": {"highest_filled": -6.03}}}, "runs_below": "They are those on the slab with its adsorbate, and any that ran out of memory. The references' had like inputs, and are left out with their warnings. The first steps were stopped after six on purpose, which the DFT code can call a failure.", "run_times": ["relaxations with a learned potential, and not DFT (70 atoms): 18 s on one shared H100.", "search for poses with the learned potential PET-MAD-S 1.6.0 and D3 (70 atoms): 588 s on 16 vCPUs (AMD EPYC).", "r²SCAN+rVV10 first steps from several poses in the DFT code, 3 runs (70 atoms): 455 to 1,774 s each on 8 vCPUs (AMD EPYC).", "r²SCAN+rVV10 relaxation, 4 runs (70 atoms): 177 to 845 s each on 8 vCPUs (AMD EPYC).", "r²SCAN+rVV10 forces at displaced structures, for vibrations, in the DFT code (70 atoms): 4,967 s on 8 vCPUs (AMD EPYC).", "r²SCAN+rVV10 single point, 2 runs (70 atoms): 395 to 1,025 s each on 8 vCPUs (AMD EPYC).", "rev-vdW-DF2 relaxation (70 atoms): 361 s on 8 vCPUs (AMD EPYC).", "rev-vdW-DF2 single point (70 atoms): 126 s on 8 vCPUs (AMD EPYC).", "vdW-DF2 relaxation (70 atoms): 461 s on 8 vCPUs (AMD EPYC).", "vdW-DF2 single point (70 atoms): 144 s on 8 vCPUs (AMD EPYC).", "RPBE relaxation (70 atoms): 370 s on 8 vCPUs (AMD EPYC).", "RPBE single point (70 atoms): 113 s on 8 vCPUs (AMD EPYC)."]}